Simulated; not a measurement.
{"formula": "Sr2MgCu", "space_group": "Amm2", "property": "electric field gradients and quadrupole couplings", "method": {"name": "r²SCAN", "program": "dft", "known_error": "In our tests on 74 crystals, 83 quadrupole couplings of various elements lay typically 10% from the measured ones, and within 25% four times in five, though small ones can be far off."}, "notes": ["The gradients are for atoms at rest. Vzz is the tensor's principal value of largest size. A coupling is the size of eQVzz/h, for the isotope's tabulated quadrupole moment Q (Stone, IAEA, INDC(NDS)-0833, 2021). A site's number counts its element's sites in the structure's order."], "caution": "Some of these results are doubtful; see the notes after them.", "values": {"sites": {"Sr1": {"Vzz_1e21_V_per_m2": -1.72, "asymmetry": 0.19, "isotope": "87Sr", "quadrupole_coupling_size_MHz": 12.7, "highest_NQR_line_MHz": 2.11}, "Sr2": {"Vzz_1e21_V_per_m2": -1.19, "asymmetry": 0.85, "isotope": "87Sr", "quadrupole_coupling_size_MHz": 8.79, "highest_NQR_line_MHz": 1.37}, "Mg": {"Vzz_1e21_V_per_m2": -0.89, "asymmetry": 0.99, "isotope": "25Mg", "quadrupole_coupling_size_MHz": 4.27, "highest_NQR_line_MHz": 1.13}, "Cu": {"Vzz_1e21_V_per_m2": 1.14, "asymmetry": 0.65, "Vzz_axis": "along b", "isotope": "63Cu", "quadrupole_coupling_size_MHz": 6.06, "highest_NQR_line_MHz": 3.23}}}, "structure": {"cell": {"a": 4.603, "b": 4.802, "c": 12.263}, "sites": [["Sr", "2a", 0, 0, 0], ["Sr", "2b", 0.5, 0, 0.2889], ["Mg", "2a", 0, 0, 0.6973], ["Cu", "2b", 0.5, 0, 0.5849]], "relaxed_in": "r²SCAN", "starting_structure": "a calculated one from the Alexandria database"}, "ground_state": {"method": "r²SCAN", "program": "dft", "energy_above_hull_meV_per_atom": 111, "magnetic_order": "none"}, "notes_on_the_results": {"notes": ["By Löwdin's projections, Cu's d orbitals hold 9.83 electrons, and dxy + dx²−y² − (dxz + dyz)/2 − dz² is 0.00, with z along the axis of Vzz. These counts move charge from anions to cations, so they compare only between sites with like neighbours, and to about 0.03 electron. A positive imbalance makes Vzz more positive, but uneven p orbitals, which aren't counted, often outweigh it.", "At Sr1, Sr2 and Mg, a coarser mesh of k-points may change the gradient by up to a quarter, or by 0.04 × 10²¹ V/m² where it is small.", "Where the asymmetry is near 1, Vzz's sign and axis say little."]}, "run_times": {"this_property": ["r²SCAN single point with electric field gradients, 2 runs (4 atoms): 20 s (2,880 k-points) and 78 s (7,776 k-points) on 16 vCPUs.", "r²SCAN single point (4 atoms, 1,600 k-points): 29 s on 4 vCPUs (AMD EPYC).", "Together these used 28 vCPU-minutes."]}}